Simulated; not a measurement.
{"film": "amorphous In–Zn oxide (In:Zn = 1:2)", "defect": "an oxygen vacancy", "series": "Oxygen vacancies in amorphous In–Zn oxide (In:Zn = 1:2), from site to site", "method": "Plane-wave PAW DFT in our DFT code, at the one k-point (¼, ¼, ¼) and at the film's own fixed lattice. r²SCAN found the structures, with the middle of a smooth cutoff at 330 eV in the searches and then at 540 eV. HSE06, DD-PBE0 and HISS are single points at those structures, at 510 eV. DD-PBE0 has 1/ε∞ = 0.249 of exact exchange, by the film's calculated ε∞, and HISS is a double range-separated hybrid. An even number of electrons was relaxed without spin, and then tested for a lower magnetic state in r²SCAN, but in the hybrids only at saddles with a narrow gap. \"HSE06, relaxed\" is no single point, but has each structure converged again in HSE06. At each charge DFT relaxed starting structures about the site, and for a full shell that stayed there a learned potential proposed more. The lowest form at the site was taken, which needn't be the lowest in the cell. Where hops were searched, it then settled, step by step, into any lower minimum that it reaches with its electrons kept, either over less than 0.2 eV or, if that minimum is no hop away, by a way no higher than its lowest hop. Values are for the settled form unless they say otherwise. A vacancy lies at that O site of the perfect film which is left over when all O are matched to those by the least movement, so it can move while trapped electrons stay on some of the same metals. An ionised one often settles at another site, and its main level then includes that move. Annealing, which wasn't done, would let an ionised one find lower sites and the glass close up further about it, and so raise its levels. A formation energy has the Fermi level at the conduction edge, counts O from ½O₂ and H from ½H₂ at rest, and has Kumagai and Oba's correction for a charge's images. A level (q/q′) is the Fermi level at which those charges tie. Levels are counted from the same method's conduction edge in the perfect cell, with its atoms at rest, so a negative one is in the gap and a positive one in the band. That edge is at Γ, from a 2×2×2 mesh. Electrons that spread over more than a quarter of the atoms are the band's, and give no value. Atoms' shares and charges, lengths and harmonic wavenumbers are r²SCAN's. A free energy adds the ideal gas and three modes for each atom that comes or goes, and no other change in the film's vibrations or edges. To see whether the glass itself had relaxed, each full shell's form was undone, with any missing O put back in the best of up to 25 holes. A form one hop away wasn't, and may include such a gain. It's the end of one of the lowest few hops, and others may end lower. In, Ga and Zn count as bonded to O within 2.65, 2.35 and 2.5 Å, and to H within 2.45, 2.2 and 2.25. A bond to O is broken or made if it passes that by 0.15 Å on both sides. Coordinates are in Å from the O, the vacant site, the H or the middle of two H.", "film's_making": "The film is modelled by 7 cubic, periodic and stoichiometric cells of 156 atoms, with no surface and no hydrogen of their own. A learned potential cooled each from a melt, at 10 K/ps from 1,900 to 700 K, at no pressure. 1 more of this film's cells was dropped for beginning to crystallise. r²SCAN relaxed the cells to zero pressure, though a cube keeps a shear stress of about 1 GPa, and aged them: it put a vacancy (neutral, and +2) or a proton at each O, or a hydride beside each metal atom, relaxed, undid that and relaxed again, and kept any form that was over 0.04 eV lower with no O–O or metal–metal bond. A wider search can still find lower ones. A sputtered or ALD film isn't made so, and its structure may differ.", "known_errors": "At 34 sites r²SCAN's search was repeated with twice the effort and another seed. Of their 60 forms, 49 kept their energy within 0.05 eV. Seven came out lower, by up to 0.4 eV (about 30% of r²SCAN's gap), and four higher, by up to 0.75. Forms in five compositions were relaxed again in cells eight times as large, in r²SCAN at the lower cutoff and with no new search. Some bare vacancies then gave their electrons to the band, and fell by 0.4 to 1.5 eV (30% of r²SCAN's gap or more), so the small cell can hold forms that a film wouldn't. They were all three neutral ones whose filled level lay within 0.3 eV of the conduction edge, three of 13 from there to 0.7, and seven of nine at +1 within 0.6, but none of 13 deeper forms. With electrons kept at the defect, 39 levels moved by 0.05 eV (root mean square; 4% of that gap), and 81 formation energies by 0.06, but 20 others, in which more than five atoms move over 0.5 Å, by 0.18 (15%). At the same structures, 16 r²SCAN levels differed in VASP by 0.04 eV, and 40 formation energies by 0.07 (root mean squares; 3 and 5% of the gap). From each method's conduction edge, 29 levels lay on average 0.57 eV higher in r²SCAN than in the RPA with G₀W₀'s edge, and 0.40 higher in HSE06 (19 and 14% of G₀W₀'s gap). DD-PBE0's and HISS's differed from the RPA's by 2 and 5% of it (root mean squares), though their gaps are 17% wider. Where the ionised vacancy barely stays at its site, how far it settles depends on the search. ", "lab_check": "We found no measured thermodynamic level or formation energy of this defect in an amorphous film, so those and their trends with composition are unchecked. In crystalline ZnO, each method makes the vacancy deep, with no stable +1 charge, as is observed. Its filled level's depth there was 32% (1.0 eV) less than its absorption peak's energy in HSE06, which misses our bar of 0.8 eV, and 9 to 11% less in DD-PBE0 and HISS. With no bar set, 53 neutral vacancies' filled levels in amorphous InGaZnO₄ were compared with the mean optical depths of states in two sorts of transistor, which were put down to vacancies only by comparison with DFT. On average HSE06's were 17 and 31% too shallow, DD-PBE0's 36 and 13% too deep, and HISS's within 15%. HSE06's gap of amorphous InGaZnO₄ is 21% under measured ones, and DD-PBE0's and HISS's are 8 to 9% over.", "cell": {"atoms": "In24 Zn48 O84", "side_Å": 12.61, "film's_density_g/cm³": 6.17}, "site": "cell 6, site 135 (InZn2), an O that was chosen at random, apart from its cell's others", "that_O_in_the_perfect_film": {"its_metals_(and_how_many_O_each_has)": "Zn at 1.88 Å (4 O), Zn at 1.90 Å (4 O), In at 2.07 Å (5 O)", "Bader_charge_e": -1.26, "electron's_potential_energy_over_the_mean_at_O_eV": 0.02, "atoms_within_3.5_Å_xyz": "O 0.00 0.00 0.00; Zn -1.46 -0.07 1.18; Zn 1.52 0.55 0.99; In 0.41 -1.60 -1.26; O 1.38 -0.18 -2.66; O 0.53 -3.09 0.17; O -3.11 0.48 0.33; O 1.41 -0.07 2.85; O -1.28 1.68 -2.39; Zn -0.15 2.86 -1.42; O 3.10 0.99 -0.06; O -1.26 -1.50 -2.72; O -1.47 1.89 2.36; Zn -2.74 1.49 -1.31; Zn -0.47 0.20 -3.37; O 1.53 2.42 1.85; O -1.93 -1.27 2.60"}, "cell's_gap_eV": {"r²SCAN": 1.11, "HSE06": 2.24, "DD-PBE0": 2.92, "HISS": 3.13, "HSE06, relaxed": 2.27}, "calculated_static_permittivity_in_the_correction": 14.1, "charges": [{"charge": "+2", "starting_structures": "28, of which 3 went to another place or bonding", "has_settled_at_another_O_site": {"its_metals_(and_how_many_O_each_has)": "Zn at 1.94 Å (4 O), Zn at 2.02 Å (4 O), Zn at 2.13 Å (4 O), In at 2.24 Å (5 O)", "Bader_charge_e": -1.29, "electron's_potential_energy_over_the_mean_at_O_eV": 0.06}, "from_the_chosen_site_Å": 5.94, "film's_change": {"furthest_move": "O by 2.80 Å", "move_over_0.5_Å": "6 O, 7 Zn and 1 In", "bonds_broken": "2 In–O and 9 Zn–O", "bonds_made": "5 In–O and 11 Zn–O"}, "atoms_within_3.5_Å_xyz": "Zn 0.37 1.85 1.32; O -1.38 -1.07 -1.58; In -1.34 -1.96 0.28; O 1.81 2.16 0.24; Zn -2.30 0.71 -1.51; O -1.56 -1.07 2.13; O 0.56 -2.69 0.76; Zn 2.20 -1.87 0.32; Zn -2.03 0.88 2.02; O -3.06 0.60 0.24; O -1.37 2.64 1.12; O -0.09 1.08 3.01; O 1.12 0.59 -3.01; O 3.00 -1.01 -1.17; In 2.85 1.02 -1.63", "formation_energy_eV": {"r²SCAN": 2.74, "HSE06": 3.06, "DD-PBE0": 3.68, "HISS": 4.08, "HSE06, relaxed": 3.12}, "of_which_the_images'_correction_in_r²SCAN_eV": 0.42, "a_lower_form_one_hop_away": {"hop": "the vacancy moves", "barrier_in_r²SCAN_eV": 0.59, "formation_energy_eV": {"r²SCAN": 2.55, "HSE06": 2.73, "DD-PBE0": 3.35, "HISS": 3.76, "HSE06, relaxed": 2.76}}, "formation_energy_at_the_chosen_site,_before_it_settles_eV": {"r²SCAN": 3.11, "HSE06": 3.35, "DD-PBE0": 3.97, "HISS": 4.3, "HSE06, relaxed": 3.39}}, {"charge": "+1", "starting_structures": "3, of which 1 gave electrons to the conduction band", "trapped_electrons": {"of_the_highest_filled_level": "In with 4 O has 21% (and gains 0.43 e), Zn with 3 O has 15% (and gains 0.20 e)", "closest_of_those_metals": "In–Zn at 3.16 Å, against 3.30 in the perfect film"}, "film's_change": {"furthest_move": "Zn by 1.72 Å", "move_over_0.5_Å": "1 Zn", "bonds_broken": "1 Zn–O", "bonds_made": "1 Zn–O"}, "trapped_electrons'_Kohn–Sham_level_eV": {"r²SCAN": -0.46, "HSE06": -1.02, "DD-PBE0": -1.67, "HISS": -1.53, "HSE06, relaxed": -1.0}, "formation_energy_eV": {"r²SCAN": 3.75, "HSE06": 3.85, "DD-PBE0": 4.17, "HISS": 4.63, "HSE06, relaxed": 3.88}, "of_which_the_images'_correction_in_r²SCAN_eV": 0.12}, {"charge": "0", "starting_structures": "32", "trapped_electrons": {"of_the_highest_filled_level": "Zn with 3 O has 12% (and gains 0.42 e), Zn with 3 O has 11% (and gains 0.38 e), In with 4 O has 8% (and gains 0.41 e)", "closest_of_those_metals": "Zn–Zn at 2.65 Å, against 3.05 in the perfect film"}, "film's_change": {"furthest_move": "Zn by 0.27 Å"}, "atoms_within_3.5_Å_xyz": "Zn -1.28 -0.13 0.98; Zn 1.30 0.47 0.88; In 0.37 -1.48 -1.12; O 1.34 -0.15 -2.63; O -3.01 0.44 0.29; O 1.40 -0.11 2.78; O 2.99 0.93 -0.08; O 0.53 -3.09 0.21; O -1.23 1.68 -2.36; Zn -0.15 2.93 -1.44; O 1.44 2.34 1.78; O -1.28 -1.47 -2.66; O -1.44 1.89 2.35; O -1.87 -1.26 2.48; Zn -2.75 1.52 -1.34; Zn -0.49 0.18 -3.39", "trapped_electrons'_Kohn–Sham_level_eV": {"r²SCAN": -0.85, "HSE06": -1.58, "DD-PBE0": -2.24, "HISS": -2.16, "HSE06, relaxed": -1.6}, "formation_energy_eV": {"r²SCAN": 3.42, "HSE06": 3.28, "DD-PBE0": 3.28, "HISS": 3.75, "HSE06, relaxed": 3.26}}], "level_(+2/0)_from_the_conduction_edge_eV": {"r²SCAN": 0.34, "HSE06": 0.11, "DD-PBE0": -0.2, "HISS": -0.16, "HSE06, relaxed": 0.07}, "that_level_with_the_lower_forms_one_hop_away_eV": {"r²SCAN": 0.43, "HSE06": 0.27, "DD-PBE0": -0.03, "HISS": -0.01, "HSE06, relaxed": 0.25}, "stable_charge_at_the_conduction_edge,_before_any_hop": {"r²SCAN": "+2", "HSE06": "+2", "DD-PBE0": "0", "HISS": "0", "HSE06, relaxed": "+2"}, "those_methods_agree_on_it": false, "levels_with_every_charge_at_the_chosen_site_eV": {"(+2/0)": {"r²SCAN": 0.15, "HSE06": -0.04, "DD-PBE0": -0.34, "HISS": -0.27, "HSE06, relaxed": -0.07}, "(+2/+1)": {"r²SCAN": 0.64, "HSE06": 0.5, "DD-PBE0": 0.21, "HISS": 0.33, "HSE06, relaxed": 0.48}, "(+1/0)": {"r²SCAN": -0.33, "HSE06": -0.58, "DD-PBE0": -0.89, "HISS": -0.87, "HSE06, relaxed": -0.62}}, "correlation_energy_U_there,_the_second_electron's_level_less_the_first's_eV": {"r²SCAN": -0.96, "HSE06": -1.08, "DD-PBE0": -1.09, "HISS": -1.2, "HSE06, relaxed": -1.11}, "repeats": [{"method": "Exact exchange with RPA correlation in our DFT code, on r²SCAN's orbitals, with a screening cutoff of 200 eV and at the same k-point and structures. The program warns of so coarse a mesh, but in one InGaZnO₄ cell a 2×2×2 one moved a level and two barriers by under 0.01 eV (about 1% of a barrier). The gap and the edge are G₀W₀'s, on r²SCAN, with a 2×2×2 mesh and a screening cutoff of 100 eV, and the images' correction is r²SCAN's.", "cell's_gap_eV": 2.54, "level_(+2/0)_from_the_conduction_edge_eV": -0.19}], "notes": ["At charge +2, it settled further once its search was pooled with another in this cell.", "At charge +2, the film doesn't go back once the defect is undone, but in r²SCAN stays 0.05 eV over where it began.", "At charge +1, in r²SCAN, the highest filled level lies over the conduction edge or within 0.6 eV of it, so in a larger cell the band may take its electrons."], "note_on_the_runs": "A run of rough relaxations has up to four, with the time of all and the steps of the longest.", "run_times": ["rough r²SCAN relaxations of a search, in our DFT code, 24 runs (155 to 156 atoms): 38 to 441 s each on 8 vCPUs (AMD EPYC, Intel Xeon).", "relaxations with a learned potential, and not DFT, 2 runs (155 atoms): 6 to 7 s each on one shared H100.", "rough r²SCAN relaxations of a search, in our DFT code, 25 runs (155 to 156 atoms): 70 to 2,003 s each on 4 vCPUs (AMD EPYC, AMD EPYC 9755, Intel Xeon).", "r²SCAN relaxation and single point, in our DFT code, 5 runs (155 to 156 atoms): 193 to 443 s each on 8 vCPUs (AMD EPYC, AMD EPYC 9755, Intel Xeon).", "single points in HSE06, DD-PBE0, HISS, with the search for lower states, in our DFT code, 3 runs (155 atoms): 35 to 59 s each on one H100.", "HSE06 relaxation and single point, in our DFT code, 3 runs (155 atoms): 19 to 25 s each on one H100.", "single points in HSE06, DD-PBE0, HISS, with the search for lower states, in our DFT code (155 atoms): 4,937 s on 16 vCPUs (AMD EPYC).", "HSE06 relaxation and single point, in our DFT code (155 atoms): 1,718 s on 16 vCPUs (AMD EPYC).", "the molecule O₂ in each method, in our DFT code (2 atoms): 65 s on one H200.", "r²SCAN force constants by finite differences, in our DFT code (156 atoms): 249 s on 8 vCPUs (Intel Xeon).", "single point with r²SCAN, then GW, in our DFT code (156 atoms): 38 s on one H100.", "single point with r²SCAN, then the RPA, in our DFT code, 2 runs (155 atoms): 79 to 89 s each on one H100.", "r²SCAN relaxation and single point, in our DFT code (156 atoms): 10 s on one H200.", "single points in HSE06, DD-PBE0, HISS, with the search for lower states, in our DFT code (156 atoms): 33 s on one H200.", "HSE06 relaxation and single point, in our DFT code (156 atoms): 28 s on one H200.", "single points in r²SCAN, HSE06, DD-PBE0, HISS, with the search for lower states, in our DFT code (156 atoms): 98 s on one H200.", "single points in HSE06, with the search for lower states, in our DFT code (156 atoms): 31 s on one H200."]}